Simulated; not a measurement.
{"formula": "SrSnSi3O9", "space_group": "P-6c2", "property": "point defect", "of": {"defect": "Si vacancy"}, "method": {"name": "HSE06 supercell at one k-point, with the atoms held where r²SCAN left them after a search in PBEsol, and corrected for its size", "program": "VASP 6.6.1, with our DFT code for the band gap and the permittivities, and pydefect 0.10.1 for the correction"}, "notes": ["Charges from +2 to −4 were calculated, in a supercell of 84 atoms whose images lie 9.9 Å apart. There, at one mean-value k-point, away from Γ, VASP relaxed 54 defect structures with PBEsol, and then, with r²SCAN, the best at each charge that the defect held. A relaxation stops, often at its first step in the second functional, once it is predicted to gain under 4 meV more in the first or 8 meV in the second, and that gain is counted. One that runs out of steps may have up to 50 meV left. The size correction (after Kumagai and Oba) uses a static permittivity of 7.2 to 7.6 by axis.", "VASP then ran HSE06 on seven of the defect's structures and on the perfect cell, with the atoms held. Those are the states that were stable in r²SCAN or might become so, and the hybrid hasn't tested any other charge. The valence-band top is the perfect cell's highest level, moved by r²SCAN's step from its k-point to the true top, and the gap of 5.7 eV is HSE06's by our DFT code. These values leave out spin–orbit coupling, which hardly changes the ground state's gap.", "Only the nearest neighbours are listed, so longer bonds may be left out.", "The remaining notes are on the crystal's structure and ground state.", "The gap in r²SCAN is typically 20 to 30% too narrow, by our tests."], "caution": "Some of these results are doubtful; see the notes after them.", "values": {"host_band_gap_eV": 5.73, "stable_charges": [2, 1, 0, -1, -2, -3, -4], "transition_levels": [{"charges": "+2/+1", "above_valence_band_eV": 1.27, "below_conduction_band_eV": 4.45}, {"charges": "+1/0", "above_valence_band_eV": 1.72, "below_conduction_band_eV": 4.0}, {"charges": "0/-1", "above_valence_band_eV": 2.77, "below_conduction_band_eV": 2.96}, {"charges": "-1/-2", "above_valence_band_eV": 3.21, "below_conduction_band_eV": 2.52}, {"charges": "-2/-3", "above_valence_band_eV": 4.62, "below_conduction_band_eV": 1.11}, {"charges": "-3/-4", "above_valence_band_eV": 4.64, "below_conduction_band_eV": 1.09}]}, "structure": {"cell": {"a": 6.614, "c": 9.902}, "sites": [["Sr", "2a", 0, 0, 0], ["Sn", "2c", "1/3", "2/3", 0], ["Si", "6k", 0.4379, 0.0497, 0.25], ["O", "6k", 0.4157, 0.2852, 0.25], ["O", "12l", 0.0873, 0.3969, 0.1135]], "relaxed_in": "r²SCAN", "starting_structure": "a guess, made by putting other elements into another crystal's structure, and relaxing or resizing it with learned potentials"}, "ground_state": {"method": "r²SCAN", "program": "our DFT code", "energy_above_hull_meV_per_atom": 0, "magnetic_order": "none"}, "notes_on_the_results": {"notes": ["As the Fermi level rises through the gap, the defect's charge goes from +2 to +1, then 0, then −1, then −2, then −3, then −4. (+2/+1) lies 1.27 eV above the valence-band top and 4.45 eV below the conduction-band bottom. (+1/0) lies 1.72 eV above the valence-band top and 4.00 eV below the conduction-band bottom. (0/−1) lies 2.77 eV above the valence-band top and 2.96 eV below the conduction-band bottom. (−1/−2) lies 3.21 eV above the valence-band top and 2.52 eV below the conduction-band bottom. (−2/−3) lies 4.62 eV above the valence-band top and 1.11 eV below the conduction-band bottom. (−3/−4) lies 4.64 eV above the valence-band top and 1.09 eV below the conduction-band bottom.", "Counting from the valence-band top, the study from r²SCAN's energies, in the same gap, has (+2/+1) at 1.27 eV; (+1/0) at 1.62 eV; (0/−1) at 2.67 eV; (−1/−2) at 3.12 eV; (−2/−3) at 4.35 eV; (−3/−4) at 4.80 eV.", "At a charge of −4, one O atom nearby moves 1.3 Å away from the site, and then has 1 Si at 1.60 Å, while 2 other O atoms move 0.7 to 0.9 Å. At a charge of −3, with one unpaired electron and 95% of the atoms' spin on two O, one O atom nearby moves 1.3 Å away from the site, and then has 1 Si at 1.60 Å, while 2 other O atoms move 0.7 to 0.9 Å. At a charge of −2, one O atom nearby moves 1.8 Å, and then has 1 O at 1.48 Å, while 2 other O atoms move 0.9 to 1.3 Å. At a charge of −1, with one unpaired electron and 95% of the atoms' spin on two O, one O atom nearby moves 1.5 Å, and then has 1 O at 1.34 Å, while 2 other O atoms move 0.8 to 1.2 Å. At a charge of 0, one O atom nearby moves 1.7 Å, into the empty site, and then has 2 O at 1.45 to 1.49 Å, while one other O atom moves 1.3 Å away from the site.", "At a charge of +1, HSE06 leaves a force of 1.3 eV/Å, net of any in the perfect cell, on an atom, so that state might gain up to some tenths of an eV by relaxing.", "At a charge of +2 at least one starting structure didn't settle, or rearranged the whole cell, and is left out. At a charge of −2 or above, the vacancy's holes can bond the anions around it in many ways. So further starting structures brought those anions together, or moved one towards the empty site. The most promising new structures, if any, were also relaxed in r²SCAN, and count where it finds them clearly lower. A still lower one isn't ruled out.", "The charge −3 is stable by only 0.01 eV, which is within this method's error, so it may not be stable at all. HSE06 often makes so wide a gap too narrow, by a few tenths of an eV or, in the widest, by over 2 eV, so levels may lie further from one edge or both than is given, and one just inside the true gap may be missed."], "on_the_method": {"known_error": "This sort of defect wasn't checked systematically, but donors' levels deeper than 0.1 eV were 0.3 eV from measured ones on average, and anion vacancies' 0.5 eV."}}, "run_times": {"this_property": ["Our DFT code, r²SCAN single point (28 atoms, 48 k-points): 28 s on 4 vCPUs (Intel Xeon).", "Our DFT code, HSE06 single point with band energies (28 atoms, 18 k-points, bands at 1 k-point): 35 s on 16 vCPUs (AMD EPYC).", "Our DFT code, r²SCAN single point with band energies (28 atoms, 75 k-points, bands at 4 k-points): 21 s on 4 vCPUs (Intel Xeon).", "Our DFT code, r²SCAN DFPT Γ-point phonons, permittivity and Born charges with their ground state (28 atoms, 48 k-points, further k-points of its own for the field's response): 81 s on 16 vCPUs (AMD EPYC).", "pydefect, finite-size charge corrections, 50 runs: 1 to 5 s each on 4 vCPUs, summing to 1.9 min.", "Its runs, timed or not, include those on the perfect crystal, and the semilocal search for the defect's structures."]}}